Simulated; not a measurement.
{"formula": "DyCl3", "space_group": "Cmcm", "property": "lattice thermal conductivity", "of": {"temperature_K": 300}, "method": {"name": "the phonons' Boltzmann equation with three-phonon, four-phonon and isotope scattering, and wave-like tunnelling between branches, on forces from r²SCAN+rVV10", "program": "Our DFT code, phono3py 4.13 and FourPhonon 1.3, with our own scripts for the force constants", "known_error": "In our test of r²SCAN+rVV10 near 300 K on 14 crystals of layers or chains, and none of molecules, it was typically a factor of 1.4 from the measured value, and mostly too high."}, "notes": ["The conductivity is a mean over directions, for the perfect lattice as it is at 0 K, whether or not that survives to this temperature.", "The force constants were fitted to the forces in 140 randomly displaced supercells, with Born charges found by perturbation theory in our DFT code with r²SCAN.", "Across weak bonds the value is the least sure: in three layered crystals, other random supercells moved it by 11 to 24%, and the ratio of the best direction to the worst by up to 37%.", "The strongest bonds set the cubic forces' share, which says little of a loosely held atom.", "The carriers' medians are weighted by the heat that each mode carries, and that of the free path needn't be the product of the other two. These medians follow whichever modes still carry the heat, so more scattering can raise them.", "The carriers' speed along a direction is only its part that way, and the figures that name no direction are of the mean.", "Branches are counted from the lowest at each wavevector.", "The phonons' mesh has 1,190 wavevectors, and a listed mode's share of the heat is that of all its equivalent wavevectors together. The modes nearest Γ also stand for the longer waves that the mesh misses, so their shares, and those of the lowest frequencies, depend on the mesh.", "Tunnelling between branches is in the conductivity, and is left out of the shares of the heat and of the medians.", "The 4f levels of Dy, which scatter phonons and hold heat in a real crystal, are left out.", "An element's sites are numbered in the order in which the structure lists them.", "Wavevectors q are in the reciprocal axes of the conventional cell. After ≡ comes the shortest equivalent one.", "Our tests of these vibrations against measurement had no crystal with a partly filled 4f shell in the core.", "The remaining notes are on the crystal's structure and ground state.", "Dy is calculated as trivalent, with its 4f electrons held in the core, so their moment and levels are left out. Its PAW file is pslibrary's, regenerated with an added f projector that was set by agreement with VASP.", "The gap in r²SCAN+rVV10 is usually too narrow, but the 4f levels that are left out, above all Pr's and Tb's, can really lie inside a wide gap, and make the real one narrower still."], "structure": {"cell": {"a": 3.781, "b": 11.759, "c": 8.444}, "sites": [["Dy", "4c", 0, 0.2427, 0.25], ["Cl", "4c", 0, 0.5848, 0.25], ["Cl", "8f", 0, 0.1477, 0.5664]], "relaxed_in": "r²SCAN+rVV10", "starting_structure": "a measured one from the Crystallography Open Database"}, "values": {"conductivity_W_per_m_K": 3.2, "conductivity_by_axis_W_per_m_K": {"a": 5.3, "b": 0.93, "c": 3.3}, "isotopically_pure_conductivity_W_per_m_K": 3.2, "conductivity_in_100_nm_grains_W_per_m_K": 2.3, "conductivity_by_axis_within_one_100_nm_grain_W_per_m_K": {"a": 3.7, "b": 0.59, "c": 2.7}, "frequency_below_which_heat_is_carried_in_100_nm_grains_cm-1": {"50%": 55, "90%": 145}, "percent_of_heat_by_the_lowest_three_branches_in_100_nm_grains": 57, "lattice_thermal_diffusivity_mm2_per_s": 1.9, "isochoric_heat_capacity_MJ_per_m3_K": 1.66, "heat_carriers": {"median_free_path_nm": 25, "median_speed_km_per_s": 2.2, "median_lifetime_ps": 11, "percent_of_heat_capacity_that_carries_half_the_heat": 1.7}, "heat_carriers_along_the_best_direction": {"median_speed_km_per_s": 2.4, "median_lifetime_ps": 11, "percent_of_heat_capacity_that_carries_half_the_heat": 0.83}, "heat_carriers_along_the_worst_direction": {"median_speed_km_per_s": 1.3, "median_lifetime_ps": 27, "percent_of_heat_capacity_that_carries_half_the_heat": 0.19}, "frequency_below_which_heat_is_carried_cm-1": {"50%": 43, "90%": 123}, "percent_of_heat_by_frequency_cm-1": {"0 to 20": 11, "20 to 40": 35, "40 to 60": 19, "60 to 80": 11, "80 to 100": 8, "100 to 120": 5, "120 to 140": 3, "140 to 160": 1, "160 to 180": 1, "180 to 200": 1, "over 200": 4}, "percent_of_heat_by_branch": {"1": 21, "2": 16, "3": 30, "4": 10, "5": 9, "6": 4, "7 to 24": 11}, "modes_that_carry_the_most_heat": [{"branch": 3, "at": "q = (1/17, 0, 0)", "equivalent_wavevectors": 2, "frequency_cm-1": 24, "speed_km_per_s": 4.6, "lifetime_ps": 110, "percent_of_heat": 4.9}, {"branch": 3, "at": "q = (1/17, 1/5, 0)", "equivalent_wavevectors": 4, "frequency_cm-1": 27, "speed_km_per_s": 4.1, "lifetime_ps": 57, "percent_of_heat": 3.9}, {"branch": 3, "at": "q = (1/17, 1/5, 1/7)", "equivalent_wavevectors": 8, "frequency_cm-1": 36, "speed_km_per_s": 4.2, "lifetime_ps": 19, "percent_of_heat": 2.4}, {"branch": 3, "at": "q = (1/17, 0, 1/7)", "equivalent_wavevectors": 4, "frequency_cm-1": 34, "speed_km_per_s": 4.4, "lifetime_ps": 22, "percent_of_heat": 1.7}, {"branch": 3, "at": "q = (0, 1/5, 0)", "equivalent_wavevectors": 2, "frequency_cm-1": 14, "speed_km_per_s": 2.4, "lifetime_ps": 99, "percent_of_heat": 1.4}, {"branch": 3, "at": "q = (1/17, 2/5, 1/7)", "equivalent_wavevectors": 8, "frequency_cm-1": 40, "speed_km_per_s": 3.6, "lifetime_ps": 16, "percent_of_heat": 1.2}, {"branch": 3, "at": "q = (2/17, 1/5, 1/7)", "equivalent_wavevectors": 8, "frequency_cm-1": 54, "speed_km_per_s": 4.2, "lifetime_ps": 11, "percent_of_heat": 1.2}, {"branch": 3, "at": "q = (2/17, 1/5, 0)", "equivalent_wavevectors": 4, "frequency_cm-1": 49, "speed_km_per_s": 4.2, "lifetime_ps": 18, "percent_of_heat": 1.0}], "heat_capacity_weighted_anharmonic_linewidth_percent_of_frequency": 2.8, "cubic_forces_at_classical_thermal_displacements_percent_of_harmonic": 17, "four_phonon_percent_of_heat_carrying_phonons_scattering": 7, "tunnelling_percent_of_conductivity": 4}, "ground_state": {"method": "r²SCAN+rVV10", "program": "our DFT code", "energy_above_hull_meV_per_atom": 0, "magnetic_order_without_4f_moments": "none"}, "notes_on_the_results": {"notes": ["The conductivity would be 8% higher without four-phonon scattering, and 6% lower in the relaxation-time approximation.", "Our own correction for the longest sound waves, which phono3py's mesh samples poorly, gives 9% of the conductivity.", "The grains' walls are taken to scatter every phonon. The conductivity in grains includes 0.14 W/(m K) of tunnelling, which was calculated again with the walls' scattering added to the modes' widths. The values by axis within one grain include tunnelling.", "Tunnelling isn't calculated again for the mean values without four-phonon scattering and with one isotope of each element, but is held at 0.14 W/(m K).", "By the fitted force constants, the lowest optical mode at Γ is 65 cm⁻¹, moving the atoms mostly along b, with 81% of its kinetic energy on Dy and 19% on Cl (13% on Cl1); and the lowest mode of the waves that double the cell, at the zone-boundary point q = (1, 0, 0) ≡ (0, 1, 0), is 25 cm⁻¹, moving the atoms mostly along c, with 65% of its kinetic energy on Dy and 35% on Cl (23% on Cl2 and 12% on Cl1). Under 40 cm⁻¹ the fit can be off by tens of cm⁻¹, and can hide a weak instability. A mode can be low because its atoms are heavy, so these shares needn't show which atom is held most loosely.", "A separate calculation of its harmonic spectrum, by frozen waves, found no imaginary mode at its own wavevectors."]}, "run_times": {"this_property": ["Drawing of randomly displaced supercells: 2 s on 4 vCPUs (AMD EPYC).", "Our DFT code, r²SCAN+rVV10 single point, 94 runs: from 6 s (24 atoms, 2×2×2 k-mesh) to 68 s (40 atoms, 4 k-points) on 4 vCPUs, summing to 23 min.", "Our DFT code, r²SCAN+rVV10 single point, 50 runs: from 7 s (32 atoms, 8 k-points) to 17 s (40 atoms, 2×2×2 k-mesh) on 16 vCPUs, summing to 9.0 min.", "Our DFT code, r²SCAN DFPT permittivity and Born charges with their ground state (8 atoms, 48 k-points, 48-point k-mesh for the field's response in a reduced basis, 240-point k-mesh for the sum of the electric susceptibility): 3.4 min on 4 vCPUs (Intel Xeon Platinum 8259CL).", "phono3py and FourPhonon, phonon Boltzmann transport with three-phonon scattering and randomly sampled four-phonon processes, after a fit of force constants to given forces (8 atoms, 1,190 three-phonon q-points): 4.8 min on 16 vCPUs (AMD EPYC).", "Together these used 5.4 vCPU-hours."]}}